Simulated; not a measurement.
{"formula": "Nb3Sn", "space_group": "Pm-3n", "property": "sound speeds, the Debye temperature, and rough estimates of the thermal conductivity", "method": {"name": "Christoffel's equation for sound, starting from the crystal as relaxed in optB88-vdW", "program": "VASP 6.6.1", "run_in": "optB88-vdW", "by_quantity": ["Debye temperature, longitudinal speed of sound, transverse speed of sound: optB88-vdW, from the elastic constants"], "in_general": "The elastic constants, from strained cells in the ground state's own method, give the speeds and the Debye temperature. Cahill's model gives the conductivity of a glass, and Slack's formula a rough one for the crystal, with no scattering calculated and the anharmonicity guessed from Poisson's ratio. In our test on 51 measured crystals, with r²SCAN's elastic constants, Slack's was typically off by a factor of 2.6, either way. The ground state's own program gives the stresses. Our own scripts fit the elastic constants to them, and apply the published formulas."}, "values": {"longitudinal_sound_speed_of_a_polycrystal_in_km/s": 4.81, "shear_sound_speed_of_a_polycrystal_in_km/s": 1.78, "Debye_mean_of_the_sound_speeds_in_km/s": 2.01, "highest_sound_speed_in_any_direction_in_km/s": 4.99, "lowest_sound_speed_in_any_direction_in_km/s": 1.58, "acoustic_impedance_of_a_polycrystal_in_MRayl": 42.3, "Debye_temperature_from_the_elastic_constants_in_K": 225, "least_lattice_thermal_conductivity_at_300_K_by_Cahill's_model_in_W/(m_K)": 0.61, "lattice_thermal_conductivity_at_300_K_by_Slack's_formula_in_W/(m_K)": null}, "structure": {"cell": {"a": 5.312}, "sites": [["Nb", "6c", 0.25, 0, 0.5], ["Sn", "2a", 0, 0, 0]], "relaxed_in": "optB88-vdW", "starting_structure": "a measured one from the Crystallography Open Database"}, "notes_on_the_results": {"notes": ["Sound, from the elastic constants by VASP's optB88-vdW: in a polycrystal 4.81 km/s lengthwise and 1.78 in shear, from a bulk modulus of 166 GPa, a shear modulus of 27.9 GPa and a density of 8.81 g/cm³. Its acoustic impedance is 42.3 MRayl.", "The three waves' speeds in km/s are 4.99, 1.58 and 1.58 along a. Over all directions they range from 1.58 to 4.99.", "Debye temperature: 225 K, from a mean speed of 2.01 km/s, which is over the single crystal's directions and weights the slowest waves most.", "Cahill's model gives 0.61 W/(m K) at 300 K for the conductivity that its lattice would have as a glass, which is roughly the least that it could have.", "In optB88-vdW it is a metal, whose electrons carry and scatter heat, so Slack's estimate is left out."]}, "run_times": {"this_calculation": ["The learned potential PET-OMat, finite-difference Hessian to precondition DFT's relaxation, 2 runs (8 atoms): 10 to 14 s each on 4 vCPUs (Intel Xeon).", "VASP, optB88-vdW relaxation in a fixed cell for the elastic constants, 2 runs (8 atoms, 13×13×13 k-mesh, 5 steps): 45 min each on 16 vCPUs (AMD EPYC).", "Together these used 24 vCPU-hours."]}}